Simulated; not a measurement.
{"formula": "Nb2O5", "space_group": "C2/c", "property": "a dopant's or impurity's charge states, levels and formation energy", "of": {"defect": "interstitial Co"}, "series": ["Guests between the atoms in Nb2O5 (C2/c)", "Co between the atoms in different crystals"], "results": {"r²SCAN": {"method": {"name": "r²SCAN supercell at one k-point, searched from several starting structures in PBEsol, corrected for its size, and set against HSE06's band edges, with the energies of the states that are stable or nearly so from a larger supercell of 168 atoms", "program": "VASP 6.6.1 for the supercells and the alignment of the band edges, and our DFT code for the host's permittivities, gap in HSE06 and competing phases, with our own scripts for the search, the relaxations and the size correction", "known_error": "As it's run here, against 10 measured levels of interstitials (all in Si or Ge), this method was 0.08 eV off on average, or 7% of the gap (18% at worst), where guessing mid-gap is 27% off. Any that it didn't find in the gap (2) count as at its edge. That passed our mark. The tests of the method as it's run here weren't blind: the calculation, and our rules for which values count, were refined after results on those cases had been seen, though nothing was fitted to them. Formation energies were checked only for 8 interstitial 3d metals in Si, and were 0.43 eV (16%) from measured ones on average, and mostly too low.", "formation_energies": "They are VASP's, all raised by 0.07 eV, which is our DFT code's difference from it on single points at a charge of +3, each with its own elements. That is because VASP's PAW files here are lighter."}, "values": {"host_band_gap_in_HSE06_eV": 4.06, "stable_charges": [5, 4, 3, 2, 1, 0], "further_charges_may_be_stable": true, "transition_levels": [{"charges": "+5/+4", "above_valence_band_eV": 0.62, "below_conduction_band_eV": 3.44}, {"charges": "+4/+3", "above_valence_band_eV": 1.08, "below_conduction_band_eV": 2.98}, {"charges": "+3/+2", "above_valence_band_eV": 2.42, "below_conduction_band_eV": 1.64}, {"charges": "+2/+1", "above_valence_band_eV": 2.99, "below_conduction_band_eV": 1.07}, {"charges": "+1/0", "above_valence_band_eV": null, "below_conduction_band_eV": null}], "formation_energy_with_fermi_level_at_valence_band_top_eV": {"+5": -9.75, "+4": -9.13, "+3": -8.05, "+2": -5.63, "+1": -2.64, "0": null}, "formation_energy_with_fermi_level_in_mid_gap_eV": -1.96, "growth_for_these_energies": {"favours_the_defect": "most", "chemical_potentials_from_elements_at_0_K_eV": {"Co": 0.0}, "in_equilibrium_with": ["elemental Co"]}, "unpaired_electrons": {"+5": 2, "+4": 1, "+3": 0, "+2": 3, "+1": 2}, "capture_of_a_carrier": {"charge_before": 4, "captures": "electron", "zero_phonon_line_eV": 2.98, "relaxation_energy_eV": 0.73, "mean_phonon_energy_meV": 66, "huang_rhys_factor": 10.9, "classical_barrier_to_nonradiative_capture_eV": 1.75, "emission_peak_if_radiative_eV": 2.26, "emission_width_at_300_K_eV": 0.56}}, "bader_charges": {"method": "Bader's partition of r²SCAN's density in our DFT code, on VASP's structures and spins, in units of e. They are usually much smaller than formal charges.", "by_the_cell's_charge": {"+7": {"guest": 1.79, "nearest_neighbours": [{"element": "O", "count": 6, "mean_charge": -0.96, "in_the_perfect_crystal": -1.12}]}, "+5": {"guest": 1.76, "nearest_neighbours": [{"element": "O", "count": 6, "mean_charge": -1.03, "in_the_perfect_crystal": -1.12}]}, "+4": {"guest": 1.68, "nearest_neighbours": [{"element": "O", "count": 6, "mean_charge": -1.09, "in_the_perfect_crystal": -1.12}]}, "+3": {"guest": 1.5, "nearest_neighbours": [{"element": "O", "count": 6, "mean_charge": -1.13, "in_the_perfect_crystal": -1.12}]}, "+2": {"guest": 1.4, "nearest_neighbours": [{"element": "O", "count": 6, "mean_charge": -1.18, "in_the_perfect_crystal": -1.12}]}, "+1": {"guest": 1.11, "nearest_neighbours": [{"element": "O", "count": 6, "mean_charge": -1.18, "in_the_perfect_crystal": -1.12}]}}}, "second_code": {"method": "Our DFT code repeated the stable states in r²SCAN as single points on VASP's structures and spins, with its own PAW files and its own energies of the elements. It then searched each for a lower electronic state, with the spin free and the atoms held. The structures, the band edges, any change in a larger supercell and any hydrogen-like estimate are taken from the first calculation, so those aren't checked.", "levels_above_valence_band": {"(+5/+4)": {"VASP_eV": 0.62, "dft_eV": 0.63, "difference_as_percent_of_the_gap": 0.2}, "(+4/+3)": {"VASP_eV": 1.08, "dft_eV": 1.12, "difference_as_percent_of_the_gap": 1.1}, "(+3/+2)": {"VASP_eV": 2.42, "dft_eV": 2.35, "difference_as_percent_of_the_gap": -1.7}, "(+2/+1)": {"VASP_eV": 2.99, "dft_eV": 3.04, "difference_as_percent_of_the_gap": 1.2}}, "formation_energy_from_the_elements_in_mid_gap": {"VASP_eV": -2.03, "dft_eV": -1.96, "difference_as_percent": 3.5}, "search_by_charge": {"+7": "It found no state more than 0.05 eV lower.", "+5": "It found no state more than 0.05 eV lower.", "+4": "It found no state more than 0.05 eV lower.", "+3": "It found no state more than 0.05 eV lower.", "+2": "It found no state more than 0.05 eV lower.", "+1": "It found no state more than 0.05 eV lower."}}, "g0w0": {"method": "Our DFT code ran G₀W₀ from r²SCAN, without spin–orbit coupling, on the host's own cell, with a k-mesh of 3×3×3, and on the defect's closed shells, with the supercell's 70 sites and one k-point. A closed shell's quasiparticle gives the level with the atoms held, and our own code corrects that for the cell's size, taking its charge as a point. VASP's energy of the relaxation that follows is added where an electron leaves, and subtracted where one arrives. A level that takes several electrons at once is the mean of its steps. These levels weren't converged in the cell's size or checked against measurements, and a d or f level can depend strongly on the functional from which G₀W₀ starts.", "host's_gap_eV": 4.08, "levels": {"(+4/+3)": {"r²SCAN's_level_as_percent_of_HSE06's_gap": 27, "G₀W₀'s_level_above_its_valence_band_eV": 0.92, "as_percent_of_its_gap": 23, "steps": [{"from_charge": 3, "to_charge": 4, "G₀W₀'s_level_with_the_atoms_held_eV": 0.29, "r²SCAN's_relaxation_energy_eV": 0.76, "change_in_a_larger_supercell_eV": -0.13}]}}}}, "HSE06": {"method": {"name": "HSE06 supercell at one k-point, with the atoms relaxed from where r²SCAN left them after a search in PBEsol, and also from where the other hybrid did, and corrected for its size, with r²SCAN's changes of energy in a larger supercell of 168 atoms", "program": "Our DFT code, after the semilocal runs in VASP 6.6.1, with our own scripts for the search, the relaxations and the size correction", "known_error": "As it's run here, against 9 measured levels of interstitials (all in Si or Ge), this method was 0.13 eV off on average, or 12% of the gap (28% at worst), where guessing mid-gap is 26% off. Any that it didn't find in the gap (2) count as at its edge. That missed our pass mark, since it lacked over a fifth of the levels. It gave no value for 1 more. The tests of the method as it's run here weren't blind: the calculation, and our rules for which values count, were refined after results on those cases had been seen, though nothing was fitted to them."}, "values": {"host_band_gap_eV": 4.08, "stable_charges": null, "transition_levels": [{"charges": "+4/+3", "above_valence_band_eV": 0.68, "below_conduction_band_eV": 3.4}, {"charges": "+3/+2", "above_valence_band_eV": 1.69, "below_conduction_band_eV": 2.39}, {"charges": "+2/+1", "above_valence_band_eV": 3.63, "below_conduction_band_eV": 0.46}, {"charges": "+1/0", "above_valence_band_eV": null, "below_conduction_band_eV": null}], "capture_of_a_carrier": {"charge_before": 4, "captures": "electron", "zero_phonon_line_eV": 3.4, "relaxation_energy_eV": 0.82, "mean_phonon_energy_meV": 73, "huang_rhys_factor": 11.3, "classical_barrier_to_nonradiative_capture_eV": 2.02, "emission_peak_if_radiative_eV": 2.58, "emission_width_at_300_K_eV": 0.61}}}, "DD-RSH-CAM": {"method": {"name": "DD-RSH-CAM supercell at one k-point, with the atoms relaxed from where r²SCAN left them after a search in PBEsol, and also from where the other hybrid did, and corrected for its size, with r²SCAN's changes of energy in a larger supercell of 168 atoms", "program": "Our DFT code, after the semilocal runs in VASP 6.6.1, with our own scripts for the search, the relaxations and the size correction", "known_error": "As it's run here, against 9 measured levels of interstitials (all in Si or Ge), this method was 0.23 eV off on average, or 20% of the gap (54% at worst), and mostly too high, where guessing mid-gap is 26% off. Any that it didn't find in the gap (2) count as at its edge. That missed our pass mark, since it lacked over a fifth of the levels. It gave no value for 1 more. The tests of the method as it's run here weren't blind: the calculation, and our rules for which values count, were refined after results on those cases had been seen, though nothing was fitted to them."}, "values": {"host_band_gap_eV": 4.82, "stable_charges": null, "transition_levels": [{"charges": "+3/+2", "above_valence_band_eV": 2.03, "below_conduction_band_eV": 2.79}, {"charges": "+2/+1", "above_valence_band_eV": 4.35, "below_conduction_band_eV": 0.47}, {"charges": "+1/0", "above_valence_band_eV": null, "below_conduction_band_eV": null}], "capture_of_a_carrier": {"charge_before": 3, "captures": "electron", "zero_phonon_line_eV": 2.79, "relaxation_energy_eV": 1.01, "mean_phonon_energy_meV": 77, "huang_rhys_factor": 13.2, "classical_barrier_to_nonradiative_capture_eV": 0.78, "emission_peak_if_radiative_eV": 1.78, "emission_width_at_300_K_eV": 0.69}}}}, "agreement": "This defect has no settled list of stable charges in HSE06 or DD-RSH-CAM, so the functionals aren't compared on those, or on whether it has donor or acceptor levels. Of the levels that can be compared, (+3/+2) differs most: r²SCAN, HSE06 and DD-RSH-CAM put it 60%, 41% and 42% of the way up their gaps, and differ by 19% of the gap. Levels that aren't settled in r²SCAN, HSE06 and DD-RSH-CAM are left out of this comparison, and may differ more. These results aren't independent: the hybrids start from r²SCAN's structures and spins, or from each other's, and try no other charge, and r²SCAN takes HSE06's band edges. At a charge of +7 their spins differ, with a net moment of 2 μB in r²SCAN, 2 μB in HSE06 and 8 μB in DD-RSH-CAM. At a charge of +5 their spins differ, with a net moment of 2 μB in r²SCAN, 2 μB in HSE06 and 6 μB in DD-RSH-CAM. At a charge of +4 their spins differ, with a net moment of 1 μB in r²SCAN, 1 μB in HSE06 and 5 μB in DD-RSH-CAM. At a charge of +3 their spins differ, with a net moment of 0 μB in r²SCAN, 0 μB in HSE06 and 4 μB in DD-RSH-CAM.", "formation_energy_from_the_elements_in_mid_gap": {"about": "The guest comes from its element at 0 K, and any atom that it replaces returns to its own, so no compound limits their chemical potentials. The Fermi level is in the middle of HSE06's gap, and each method has its own lowest charge there. The elements have r²SCAN's structures and magnetic orders in each method, but for weak moments and moves worth under 0.05 eV, and any change that r²SCAN found in a larger supercell is added in each. Unless it's noted otherwise, the r²SCAN and rev-vdW-DF2 values are VASP's, shifted by our DFT code's difference from it on single points in r²SCAN. The HSE06 value comes from the same code and supercells as its levels, with no dispersion forces. The rev-vdW-DF2 value comes from single points in VASP on r²SCAN's structures and spins, at each charge within 0.5 eV of the lowest in r²SCAN. HSE06's and rev-vdW-DF2's formation energies haven't been checked against measurements. The charge in mid-gap is +3 in r²SCAN, +2 in HSE06, +3 in rev-vdW-DF2. HSE06's value rests on elemental Co, and a hybrid is poorly suited to a magnetic metal.", "r²SCAN": {"program": "VASP, shifted towards our DFT code", "charge": 3, "energy_eV": -1.96}, "HSE06": {"program": "our DFT code", "charge": 2, "energy_eV": -2.68, "by_charge_with_fermi_level_at_valence_band_top_eV": {"+4": -9.13, "+3": -8.45, "+2": -6.76, "+1": -3.13}}, "rev-vdW-DF2": {"program": "VASP, shifted towards our DFT code", "charge": 3, "energy_eV": -1.36}, "agreement": {"on_the_sign": "they agree", "spread_eV": 1.32, "spread_as_percent_of_the_mean_size": 66}}, "explaining_quantities": {"about": "These are for the first supercell, and the charges that came out stable, except those whose energy is only an estimate. Each functional relaxes from the last one's structure, and stops once it's predicted to gain under 8 meV more (16 in r²SCAN, after its first step), so distances may be a few hundredths of an Å off its own minimum, or still the last one's. One k-point can split bonds that should be equal, by as much as 6% for a soft centre in a narrow gap, and so a splitting of that size doesn't show a real distortion. A guest's move off its site may be false too. Orbitals are Kohn–Sham ones at the supercell's one k-point, which misses the band edges, and count from that functional's own valence-band top with no correction for the cell's charge, so they aren't transition levels. The nearest atoms needn't all be bonded.", "host_band_edges_on_r²SCAN's_structure_with_the_mean_potentials_aligned": {"r²SCAN": {"valence_band_top_eV": 0.0, "conduction_band_bottom_eV": 3.01}, "HSE06": {"valence_band_top_eV": -0.7, "conduction_band_bottom_eV": 3.36}}, "host_static_permittivity_in_r²SCAN_principal_values": [17.1, 30.3, 58.0], "r²SCAN": {"moments_and_shares": "within VASP's atomic spheres", "by_charge": {"+7": {"is_settled": false, "nearest_atoms_Å": {"O": [1.76, 1.8, 1.83, 1.84, 1.87, 1.96]}, "largest_move_of_a_host_atom_Å": 0.39, "the_cell's_moment_μB": 2, "moment_on_the_guest_μB": 1.28, "highest_filled_orbital": {"eV": -0.06, "percent_on_the_guest": 3}, "lowest_empty_orbital": {"eV": 0.44, "percent_on_the_guest": 61}}, "+5": {"nearest_atoms_Å": {"O": [1.74, 1.79, 1.82, 1.89, 1.91, 1.95]}, "largest_move_of_a_host_atom_Å": 0.35, "the_cell's_moment_μB": 2, "moment_on_the_guest_μB": 1.13, "highest_filled_orbital": {"eV": -0.06, "percent_on_the_guest": 38}, "lowest_empty_orbital": {"eV": 0.66, "percent_on_the_guest": 55}}, "+4": {"nearest_atoms_Å": {"O": [1.79, 1.82, 1.87, 1.88, 1.91, 1.97]}, "largest_move_of_a_host_atom_Å": 0.31, "the_cell's_moment_μB": 1, "moment_on_the_guest_μB": 0.74, "highest_filled_orbital": {"eV": 0.21, "percent_on_the_guest": 50}, "lowest_empty_orbital": {"eV": 1.1, "percent_on_the_guest": 68}}, "+3": {"nearest_atoms_Å": {"O": [1.87, 1.87, 1.89, 1.91, 1.93, 1.94]}, "largest_move_of_a_host_atom_Å": 0.27, "the_cell's_moment_μB": 0, "highest_filled_orbital": {"eV": 0.53, "percent_on_the_guest": 68}, "lowest_empty_orbital": {"eV": 2.85, "percent_on_the_guest": 42}}, "+2": {"nearest_atoms_Å": {"O": [1.92, 1.95, 2.0, 2.0, 2.13, 2.26]}, "largest_move_of_a_host_atom_Å": 0.17, "the_cell's_moment_μB": 3, "moment_on_the_guest_μB": 2.58, "highest_filled_orbital": {"eV": 1.4, "percent_on_the_guest": 82}, "lowest_empty_orbital": {"eV": 2.76, "percent_on_the_guest": 60}}, "+1": {"nearest_atoms_Å": {"O": [1.96, 2.03, 2.07, 2.07, 2.11, 2.12]}, "largest_move_of_a_host_atom_Å": 0.1, "the_cell's_moment_μB": 2, "moment_on_the_guest_μB": 2.06, "highest_filled_orbital": {"eV": 2.05, "percent_on_the_guest": 81}, "lowest_empty_orbital": {"eV": 3.09, "percent_on_the_guest": 2}}}}, "HSE06": {"moments_and_shares": "Hirshfeld's and Voronoi's, in our DFT code", "by_charge": {"+7": {"is_settled": false, "nearest_atoms_Å": {"O": [1.81, 1.82, 1.82, 1.84, 1.85, 1.91]}, "largest_move_of_a_host_atom_Å": 0.41, "the_cell's_moment_μB": 2, "moment_on_the_guest_μB": 1.09, "highest_filled_orbital": {"eV": -0.05, "percent_on_the_guest": 0}, "lowest_empty_orbital": {"eV": 2.2, "percent_on_the_guest": 0}}, "+4": {"is_settled": false, "nearest_atoms_Å": {"O": [1.77, 1.8, 1.87, 1.91, 1.91, 1.95]}, "largest_move_of_a_host_atom_Å": 0.35, "the_cell's_moment_μB": 1, "moment_on_the_guest_μB": 0.92, "highest_filled_orbital": {"eV": -0.13, "percent_on_the_guest": 2}, "lowest_empty_orbital": {"eV": 2.71, "percent_on_the_guest": 69}}, "+3": {"is_settled": false, "nearest_atoms_Å": {"O": [1.85, 1.9, 1.91, 1.93, 1.93, 1.94]}, "largest_move_of_a_host_atom_Å": 0.29, "the_cell's_moment_μB": 0, "highest_filled_orbital": {"eV": -0.1, "percent_on_the_guest": 16}, "lowest_empty_orbital": {"eV": 4.17, "percent_on_the_guest": 23}}, "+2": {"is_settled": false, "nearest_atoms_Å": {"O": [1.97, 2.01, 2.02, 2.04, 2.14, 2.29]}, "largest_move_of_a_host_atom_Å": 0.18, "the_cell's_moment_μB": 3, "moment_on_the_guest_μB": 2.65, "highest_filled_orbital": {"eV": 0.67, "percent_on_the_guest": 71}, "lowest_empty_orbital": {"eV": 4.25, "percent_on_the_guest": 4}}, "+1": {"is_settled": false, "nearest_atoms_Å": {"O": [2.02, 2.09, 2.12, 2.13, 2.13, 2.15]}, "largest_move_of_a_host_atom_Å": 0.09, "the_cell's_moment_μB": 2, "moment_on_the_guest_μB": 2.06, "highest_filled_orbital": {"eV": 2.28, "percent_on_the_guest": 66}, "lowest_empty_orbital": {"eV": 4.25, "percent_on_the_guest": 2}}}}, "DD-RSH-CAM": {"moments_and_shares": "Hirshfeld's and Voronoi's, in our DFT code", "by_charge": {"+7": {"is_settled": false, "nearest_atoms_Å": {"O": [1.92, 1.93, 1.96, 1.98, 2.01, 2.02]}, "largest_move_of_a_host_atom_Å": 0.45, "the_cell's_moment_μB": 8, "moment_on_the_guest_μB": 3.43, "highest_filled_orbital": {"eV": -0.07, "percent_on_the_guest": 0}, "lowest_empty_orbital": {"eV": 3.44, "percent_on_the_guest": 14}}, "+3": {"is_settled": false, "nearest_atoms_Å": {"O": [1.88, 1.93, 1.97, 1.98, 2.04, 2.11]}, "largest_move_of_a_host_atom_Å": 0.25, "the_cell's_moment_μB": 4, "moment_on_the_guest_μB": 3.37, "highest_filled_orbital": {"eV": -0.17, "percent_on_the_guest": 0}, "lowest_empty_orbital": {"eV": 4.88, "percent_on_the_guest": 34}}, "+2": {"is_settled": false, "nearest_atoms_Å": {"O": [1.98, 2.01, 2.03, 2.04, 2.14, 2.28]}, "largest_move_of_a_host_atom_Å": 0.18, "the_cell's_moment_μB": 3, "moment_on_the_guest_μB": 2.75, "highest_filled_orbital": {"eV": 0.01, "percent_on_the_guest": 42}, "lowest_empty_orbital": {"eV": 5.04, "percent_on_the_guest": 0}}, "+1": {"is_settled": false, "nearest_atoms_Å": {"O": [1.97, 2.01, 2.06, 2.07, 2.15, 2.22]}, "largest_move_of_a_host_atom_Å": 0.18, "the_cell's_moment_μB": 2, "moment_on_the_guest_μB": 2.73, "highest_filled_orbital": {"eV": 3.36, "percent_on_the_guest": 2}, "lowest_empty_orbital": {"eV": 5.02, "percent_on_the_guest": 0}}}}}, "structure": {"host": {"relaxed_in": "r²SCAN", "relaxed_by": "our DFT code", "cell": {"a": 12.795, "b": 4.893, "c": 5.577, "beta": 104.55}, "sites": [["Nb", "8f", 0.1403, 0.2423, 0.2512], ["O", "4e", 0, 0.1056, 0.25], ["O", "8f", 0.1099, 0.4453, 0.9734], ["O", "8f", 0.2055, 0.07, 0.6279]], "starting_structure": "a measured one from the Crystallography Open Database"}, "defect_in_r²SCAN": {"supercell_vectors_Å": [[6.397, -7.339, 0.03], [-7.823, -2.446, 5.362], [-4.971, -7.339, -5.421]], "the_16_nearest_atoms_from_the_guest_by_charge_Å": {"+7, not settled": [["O", 0.24, -0.76, 1.57], ["O", -1.59, -0.74, -0.4], ["O", -0.64, 1.59, 0.65], ["O", 0.94, -1.39, -0.76], ["O", -0.03, 0.65, -1.76], ["O", 1.78, 0.83, 0.04], ["Nb", 1.9, 0.08, -2.11], ["Nb", 1.1, -2.69, 0.72], ["Nb", 1.16, 2.71, 0.7], ["Nb", -1.93, 0.15, -2.43], ["O", -0.73, -3.15, 0.6], ["O", 2.74, -1.51, 1.35], ["O", 1.38, 1.66, 2.71], ["O", -2.79, 1.56, -1.41], ["Nb", -2.47, 2.45, 0.63], ["Nb", 0.36, 0.27, 3.54]], "+5": [["O", -1.57, -0.67, -0.37], ["O", 0.24, -0.73, 1.61], ["O", 0.95, -1.36, -0.73], ["O", -0.66, 1.63, 0.71], ["O", -0.03, 0.69, -1.78], ["O", 1.75, 0.86, 0.07], ["Nb", 1.9, 0.09, -2.14], ["Nb", 1.1, -2.66, 0.78], ["Nb", 1.12, 2.72, 0.74], ["Nb", -1.93, 0.18, -2.33], ["O", -0.73, -3.11, 0.62], ["O", 2.78, -1.5, 1.36], ["Nb", 0.36, 0.2, 3.43], ["O", 1.35, 1.69, 2.74], ["O", -2.79, 1.63, -1.4], ["Nb", -2.46, 2.46, 0.66]], "+4": [["O", -1.6, -0.73, -0.36], ["O", 0.95, -1.38, -0.71], ["O", 0.24, -0.76, 1.69], ["O", -0.66, 1.61, 0.71], ["O", -0.03, 0.68, -1.78], ["O", 1.78, 0.84, 0.11], ["Nb", 1.89, 0.08, -2.1], ["Nb", -1.93, 0.14, -2.23], ["Nb", 1.08, -2.63, 0.81], ["Nb", 1.13, 2.68, 0.77], ["O", -0.73, -3.15, 0.68], ["Nb", 0.36, 0.13, 3.39], ["O", 2.82, -1.54, 1.39], ["O", -2.81, 1.62, -1.36], ["O", 1.35, 1.68, 2.79], ["Nb", -2.47, 2.44, 0.69]], "+3": [["O", 0.21, -0.78, 1.68], ["O", 0.9, -1.45, -0.77], ["O", -0.75, 1.58, 0.71], ["O", -1.69, -0.81, -0.37], ["O", -0.07, 0.67, -1.81], ["O", 1.77, 0.8, 0.09], ["Nb", 1.84, 0.02, -2.1], ["Nb", -1.96, 0.03, -2.08], ["Nb", 1.06, 2.6, 0.75], ["Nb", 1.02, -2.63, 0.75], ["O", -0.79, -3.2, 0.72], ["Nb", 0.31, 0.07, 3.39], ["O", 1.29, 1.62, 2.78], ["O", 2.77, -1.58, 1.37], ["Nb", -2.55, 2.39, 0.68], ["O", -2.88, 1.59, -1.38]], "+2": [["O", -1.65, -0.83, -0.51], ["O", -0.56, 1.74, 0.68], ["O", 1.15, -1.4, -0.84], ["O", 0.42, -0.81, 1.78], ["O", 0.11, 0.8, -1.97], ["O", 2.07, 0.92, 0.04], ["Nb", -1.74, 0.18, -2.16], ["Nb", 1.21, -2.5, 0.7], ["Nb", 1.99, 0.13, -2.12], ["Nb", 1.26, 2.66, 0.69], ["O", -0.6, -3.11, 0.66], ["Nb", 0.48, 0.16, 3.38], ["O", -2.68, 1.69, -1.42], ["Nb", -2.42, -2.42, 0.66], ["Nb", -2.37, 2.51, 0.65], ["O", -2.39, -1.39, 2.17]], "+1": [["O", -0.83, 1.63, 0.7], ["O", 0.26, -0.93, 1.79], ["O", 0.98, -1.59, -0.89], ["O", -1.79, -0.94, -0.43], ["O", 1.97, 0.76, 0.05], ["O", -0.05, 0.72, -1.99], ["Nb", 1.01, 2.42, 0.7], ["Nb", 1.8, -0.02, -2.08], ["Nb", -1.88, 0.01, -2.06], ["Nb", 1.0, -2.58, 0.7], ["O", 1.3, 1.55, 2.74], ["O", -0.79, -3.25, 0.69], ["Nb", 0.29, 0.02, 3.41], ["O", 2.79, -1.63, 1.35], ["O", -2.88, 1.54, -1.4], ["O", 1.0, 3.32, -0.87]]}}}, "notes": {"on all the methods": ["Charges from +7 to +1 were calculated, in a supercell of 70 atoms whose images lie 9.7 Å apart. There, at one mean-value k-point, away from Γ, VASP relaxed 150 defect structures with PBEsol, and then, with r²SCAN, the best at each charge that the defect held. A relaxation stops, often at its first step in the second functional, once it is predicted to gain under 4 meV more in the first or 8 meV in the second (16 after its first step), and that gain is counted. One that runs out of steps may have up to 50 meV left. The size correction (after Kumagai and Oba) uses a static permittivity of 17 to 58 by axis. Of the structures in PBEsol, 76 began from random places, at charges of +7, +6, +5, +4, +3, +2 and +1, and twelve of these came to no usable end. Where PBEsol left other forms near the best there, the lowest few were relaxed in r²SCAN too. Last, one in PBEsol began from the best structure of a nearby charge. That stage, with its finds carried to nearby charges, lowered the first supercell's own state by 0.06 eV at +2. Since the first supercell's size can decide between close structures, one more of them, at a charge of +7, was relaxed in r²SCAN in a larger one too. No clearly lower state came of that.", "Only its likeliest places and some random ones were calculated, so a lower one may have been missed.", "A guest that takes a host atom's site, and leaves that atom between the others, can count as this defect too, but the search often misses such forms. The values aren't compared with those of the two as separate defects, which may cost less.", "Only the nearest neighbours are listed, so longer bonds may be left out.", "Every value leaves out spin–orbit coupling, which in r²SCAN hardly changes the host's gap.", "The host was relaxed with its symmetry kept. On a coarser k-mesh that both codes took, VASP's gap with the supercell's PAW files differs from our DFT code's in HSE06 by −0.085 eV (−2.1%), and in DD-RSH-CAM by −0.088 eV (−1.8%). The conduction-band bottom is set by our DFT code's gap, so depths below it from VASP's cells would change by as much against VASP's own.", "DD-RSH-CAM's share of exact exchange comes from the electronic permittivity in r²SCAN, and wasn't made self-consistent. Fitted to the screening in the random-phase approximation on r²SCAN's bands, its inverse range is 1.41 Å⁻¹.", "The search can still miss a lower structure. In 91 settled defects of a random sample, twelve further random starting structures at each charge that they held lowered the least energy at some Fermi level by over 0.1 eV in 11, in r²SCAN's first supercell. The median of those falls was 0.4 eV (17% of the gap), and the largest 1.9 eV. Counting unstable charges too, 27 of 424 states fell by over 0.1 eV. This record's values include no such further random structures.", "At a charge of +2, the stage with random starts replaced the search's earlier state, for a gain of under 0.5 eV. That earlier state didn't go on to any larger supercell or hybrid, where it could be the lower. ", "To scale any error here, 0.1 eV is 2.5% of this crystal's gap in HSE06. The tests and other runs of ours that the methods' notes cite mostly used earlier builds of the programs."], "on r²SCAN": ["Aligned by the mean electrostatic potential, HSE06's valence-band top lies 0.70 eV below r²SCAN's, and its conduction-band bottom 0.35 eV above r²SCAN's, whose gap is 3.01 eV with the supercell's settings. Unless it is said below, a deep level stays put while those edges move, so its depth changes by that edge's shift.", "With r²SCAN, VASP also relaxed the states that are stable or nearly so in a larger supercell, of 168 atoms whose images lie 12.8 Å apart, and corrected them likewise. That changed their energies by +0.97 eV at +7, +0.49 eV at +5, +0.28 eV at +4, +0.15 eV at +3, +0.02 eV at +2 and +0.01 eV at +1. One more state was run in that cell, but at a charge of +6, a carrier that was held in the first cell didn't stay localised there by our test, which can be too strict, so its energy is less sure. The results include those changes, while the structures and the relaxation that follows a capture are the first cell's. Any other charge takes the change of the nearest one that was repeated. Counting from the valence-band top, the first cell alone gave (+7/+5) at 0.59 eV; (+5/+4) at 0.83 eV; (+4/+3) at 1.21 eV; (+3/+2) at 2.55 eV; (+2/+1) at 3.00 eV; (+1/0) not settled. Not all of that is settled. A still larger cell might move (+7/+5), (+5/+4), (+4/+3), (+3/+2) and the formation energy by up to as much again, either way.", "The level (+1/0) isn't given: a further electron may well be held like the one before it, but this method can't show how deeply. It isn't known whether the defect can turn negative.", "At a charge of +3, it has 6 O at 1.87 to 1.94 Å. At a charge of +2, with three unpaired electrons and 86% of the atoms' spin on one Co, it has 6 O at 1.92 to 2.26 Å. At a charge of +4, with one unpaired electron and 66% of the atoms' spin on one Co, it has 6 O at 1.79 to 1.97 Å. At a charge of +1, with two unpaired electrons and 80% of the atoms' spin on one Co, it has 6 O at 1.96 to 2.12 Å. At a charge of +5, with two unpaired electrons and 56% of the atoms' spin on one Co, it has 6 O at 1.74 to 1.95 Å.", "At a charge of +4 the defect can capture an electron from the conduction-band bottom, which frees 2.98 eV. The atoms then move, by 2.4 amu^½ Å in mass-weighted distance, and give 0.73 eV to phonons, so the emission peaks at 2.26 eV. Of that relaxation, 0.18 eV is the correction for the cell's size, mostly for the ions' polarisation beyond it. The motion and its forces are only those within the cell. By the forces that set off that motion, the phonons' mean energy is 66 meV, and so the Huang–Rhys factor is 11. That makes the band 0.52 eV wide at half its height in the cold, and 0.56 eV at 300 K. The two states' parabolas cross 1.8 eV up, which is the classical barrier to capture without light. Any error in HSE06's gap passes into these energies. Stiff modes rule the phonons' mean energy, so the Huang–Rhys factor is a lower bound. This isn't the light of a transition within Co's own d or f shells, which wasn't calculated. In our tests of an earlier version of this method in GaN, emission peaks were 0.15 to 0.9 eV too low, or 4 to 26% of its gap.", "Where Co has a partly filled d or f shell, its levels are less sure, since r²SCAN misplaces such a shell. At a charge of +7 the correction for the cell's size is 2.3 eV. It takes the charge as a point, and hasn't been tested here at so high a charge, so what rests on that state is less sure than usual.", "At a charge of +7 the last holes include some on the host's atoms, up to 5.2 Å from the guest. Their level is hardly deeper, if at all, than that of a hole in the perfect crystal, which we estimate at 0.42 eV. So that charge isn't counted. Whether a charge more positive than +5 is stable isn't known, since that turns on an energy that this method can't give.", "These numbers aren't settled, and are only for information. With the Fermi level at the valence-band top, the formation energy came out at −10.46 eV at a charge of +7, −9.94 eV at +6 and 1.41 eV or less at 0. A bound isn't a run's energy, but that of the next charge with a weakly bound carrier added. Counted from the valence-band top, the runs put the level (+7/+5) at 0.36 eV.", "With the Fermi level less than 2.81 eV above the valence-band top its energy is below zero, so it would form until it had pushed the Fermi level back.", "The size correction reaches 1.6 eV in the first supercell, so the energy at a charge of +5 is less sure. The level (+5/+4) lies inside r²SCAN's own valence band, and would leave the gap if it moved with that edge to HSE06's. In such a compound of Nb, HSE06's gap may be too wide as well as too narrow, and the levels' depths err with it. The edges' error also passes into the formation energies of charged states, and of those with a shallow or localised carrier.", "The chemical potentials rest on energies at 0 K in r²SCAN, by our DFT code, of the elements, the host and any competing phases, each relaxed within its symmetry and searched for lower magnetic states in small cells. Those phases were picked from lists of known and predicted crystals by earlier calculations and learned potentials' estimates, so one may have been missed. Unmeasured cells that seem to be only the host with a little of the guest weren't counted."], "on HSE06": ["Our DFT code then relaxed the perfect cell and 14 of the defect's structures in HSE06, on the same lattice. The perfect cell's atoms moved by up to 0.11 Å, which gained 1.05 eV, and the defect's structures were given the same moves beforehand. The valence-band top and the gap of 4.08 eV are HSE06's by our DFT code for the crystal's own cell, whose atoms were relaxed likewise, but on a k-mesh and with its symmetry kept. That widened the gap by 0.02 eV.", "At a charge of +7 the last holes include some on the host's atoms, up to 5.2 Å from the guest. Their level of 0.33 eV is hardly deeper, if at all, than that of a hole in the perfect crystal, which we estimate at 0.48 eV. So that charge isn't counted. Whether a charge more positive than +4 is stable isn't known.", "At each structure's end our DFT code searched for a lower electronic state, with the net spin free. The atoms were held in that search, so it can miss a state that is lower only once they have moved. For the states that count it found none more than 0.03 eV lower.", "At a charge of +7 the defect was also relaxed from the structure and spin that it has in DD-RSH-CAM, which gave no clearly lower state that it holds tightly. At a charge of +6 the defect was also relaxed from the structure and spin that it has in DD-RSH-CAM, which gave no clearly lower state that it holds tightly. At a charge of +5 the defect was also relaxed from the structure and spin that it has in DD-RSH-CAM, which gave no clearly lower state that it holds tightly. At a charge of +4 the defect was also relaxed from the structure and spin that it has in DD-RSH-CAM, which gave no clearly lower state that it holds tightly. At a charge of +3 the defect was also relaxed from the structure and spin that it has in DD-RSH-CAM, which gave no clearly lower state that it holds tightly. At a charge of +1 the defect was also relaxed from the structure and spin that it has in DD-RSH-CAM, which gave no clearly lower state that it holds tightly.", "With r²SCAN, VASP also relaxed the states that are stable or nearly so in a larger supercell, of 168 atoms whose images lie 12.8 Å apart, and corrected them likewise. That changed their energies by +0.97 eV at +7, +0.49 eV at +5, +0.28 eV at +4, +0.15 eV at +3, +0.02 eV at +2 and +0.01 eV at +1. One more state was run in that cell, but at a charge of +6, a carrier that was held in the first cell didn't stay localised there by our test, which can be too strict, so its energy is less sure. HSE06 wasn't run in that cell, and its energies at those charges are given the same changes. A still larger cell might move a level by up to as much again, either way. Any other charge takes the change of the nearest one that was repeated.", "As the Fermi level rises through the gap, the defect's charge seems to go from +7 to +4, then +3, then +2, then +1, then 0. (+7/+4) isn't settled, and came out 0.33 eV above the valence-band top and 3.75 eV below the conduction-band bottom. It takes more than one electron at once (negative U), and there the charge +6 lies 0.29 eV higher and +5 lies 0.11 eV higher. (+4/+3) lies 0.68 eV above the valence-band top and 3.40 eV below the conduction-band bottom. (+3/+2) lies 1.69 eV above the valence-band top and 2.39 eV below the conduction-band bottom. (+2/+1) lies 3.63 eV above the valence-band top and 0.46 eV below the conduction-band bottom. (+1/0) isn't settled: at a charge of 0, a further electron may well be held like the one before it, but this method can't show by how much. It isn't known whether the defect can turn negative.", "Counting from the valence-band top, the study from r²SCAN's energies, in HSE06's gap of 4.06 eV on r²SCAN's structure, has (+7/+5) at 0.36 eV; (+5/+4) at 0.62 eV; (+4/+3) at 1.08 eV; (+3/+2) at 2.43 eV; (+2/+1) at 2.99 eV; (+1/0) not settled. Not all of that study's levels are settled.", "At a charge of +3, it has 6 O at 1.85 to 1.94 Å. At a charge of +4, with one unpaired electron and 78% of the atoms' spin on one Co, it has 6 O at 1.77 to 1.95 Å. At a charge of +2, with three unpaired electrons and 88% of the atoms' spin on one Co, it has 6 O at 1.97 to 2.29 Å. At a charge of +1, with two unpaired electrons and 85% of the atoms' spin on one Co, it has 6 O at 2.02 to 2.15 Å. At a charge of +7, with two unpaired electrons and 84% of the atoms' spin on one Co and three O, it has 6 O at 1.81 to 1.91 Å.", "The defect's own relaxation in HSE06 gained 0.39 eV at +7, 0.48 eV at +6, 0.40 eV at +5, 0.18 eV at +4, 0.08 eV at +3, 0.10 eV at +2 and 0.05 eV at +1.", "At a charge of +4 the defect can capture an electron from the conduction-band bottom, which frees 3.40 eV. The atoms then move, by 2.0 amu^½ Å in mass-weighted distance, and give 0.82 eV to phonons, so the emission peaks at 2.58 eV. Of that relaxation, 0.20 eV is the correction for the cell's size, mostly for the ions' polarisation beyond it. The motion and its forces are only those within the cell. By the forces that set off that motion, the phonons' mean energy is 73 meV, and so the Huang–Rhys factor is 11. That makes the band 0.58 eV wide at half its height in the cold, and 0.61 eV at 300 K. The two states' parabolas cross 2.0 eV up, which is the classical barrier to capture without light. Any error in HSE06's gap passes into these energies. Stiff modes rule the phonons' mean energy, so the Huang–Rhys factor is a lower bound. This isn't the light of a transition within Co's own d or f shells, which wasn't calculated. This hybrid's light, as it's calculated here, wasn't checked against measurement.", "Where Co has a partly filled d or f shell, its levels are less sure, since its starting structures and spins come from semilocal functionals, and a hybrid too can misplace such a shell. At a charge of +7 the correction for the cell's size is 0.9 eV. It takes the charge as a point, and hasn't been tested here at so high a charge, so what rests on that state is less sure than usual.", "In such a compound of Nb, HSE06's gap may be too wide as well as too narrow, and the levels' depths err with it.", "The search can miss holes that are trapped on separate anions, and the hybrid was given a further start for them only where its notes say so, on one choice of atoms. So a state with several holes may lie lower than any here, by some tenths of an eV or more, which would move or add levels on the valence band's side."], "on DD-RSH-CAM": ["Our DFT code then relaxed the perfect cell and 14 of the defect's structures in DD-RSH-CAM, on the same lattice. The perfect cell's atoms moved by up to 0.15 Å, which gained 1.89 eV, and the defect's structures were given the same moves beforehand. The valence-band top and the gap of 4.82 eV are DD-RSH-CAM's by our DFT code for the crystal's own cell, whose atoms were relaxed likewise, but on a k-mesh and with its symmetry kept. That hardly changed the gap. DD-RSH-CAM's share of exact exchange falls from 100% at short range to 18% at long range, which is the inverse of the crystal's electronic permittivity, and is half way between at 0.3 Å. Where a band edge is made of d levels whose shell isn't full, DD-RSH-CAM's gap can be far too wide: by 1 to 3 eV in the monoxides from MnO to NiO (Liu et al., 2020, J. Phys.: Condens. Matter 32, 015502). In our tests it is 0.7 eV too wide in TiO₂, whose shell is empty, and in LiCoO₂, whose cobalt has no moment, it is 6.5 eV where HSE06 gives 4.2.", "At a charge of +7 the last holes include some on the host's atoms, up to 5.2 Å from the guest. Their level of 1.03 eV is hardly deeper, if at all, than that of a hole in the perfect crystal, which we estimate at 1.31 eV. So that charge isn't counted. Whether a charge more positive than +3 is stable isn't known.", "At each structure's end our DFT code searched for a lower electronic state, with the net spin free. The atoms were held in that search, so it can miss a state that is lower only once they have moved. At a charge of +7 the state that counts is that search's, with eight unpaired electrons, and lies 1.08 eV below the state with two unpaired electrons from which the search began, which is part of its gain on relaxing. At a charge of +6 the state that counts is that search's, with seven unpaired electrons, and lies 1.31 eV below the state with three unpaired electrons from which the search began, which is part of its gain on relaxing. At a charge of +5 the state that counts is that search's, with six unpaired electrons, and lies 0.22 eV below the state with two unpaired electrons from which the search began, which is part of its gain on relaxing. At a charge of +4 the state that counts is that search's, with five unpaired electrons, and lies 1.00 eV below the state with one unpaired electron from which the search began, which is part of its gain on relaxing. At a charge of +3 the state that counts is that search's, with four unpaired electrons, and lies 1.11 eV below the state with no net spin from which the search began, which is part of its gain on relaxing.", "At a charge of +7 the defect was also relaxed from the structure and spin that it has in HSE06, which gave no clearly lower state that it holds tightly. At a charge of +6 the defect was also relaxed from the structure and spin that it has in HSE06, which gave no clearly lower state that it holds tightly. At a charge of +5 the defect was also relaxed from the structure and spin that it has in HSE06, which gave no clearly lower state that it holds tightly. At a charge of +4 the defect was also relaxed from the structure and spin that it has in HSE06, which gave the state that counts, whose gain on relaxing is from there. At a charge of +3 the defect was also relaxed from the structure and spin that it has in HSE06, which gave no clearly lower state that it holds tightly. At a charge of +1 the defect was also relaxed from the structure and spin that it has in HSE06, which gave no clearly lower state that it holds tightly.", "With r²SCAN, VASP also relaxed the states that are stable or nearly so in a larger supercell, of 168 atoms whose images lie 12.8 Å apart, and corrected them likewise. That changed their energies by +0.97 eV at +7, +0.49 eV at +5, +0.28 eV at +4, +0.15 eV at +3, +0.02 eV at +2 and +0.01 eV at +1. One more state was run in that cell, but at a charge of +6, a carrier that was held in the first cell didn't stay localised there by our test, which can be too strict, so its energy is less sure. DD-RSH-CAM wasn't run in that cell, and its energies at those charges are given the same changes. A still larger cell might move a level by up to as much again, either way. Any other charge takes the change of the nearest one that was repeated.", "As the Fermi level rises through the gap, the defect's charge seems to go from +7 to +3, then +2, then +1, then 0. (+7/+3) isn't settled, and came out 1.03 eV above the valence-band top and 3.79 eV below the conduction-band bottom. It takes more than one electron at once (negative U), and there the charge +6 lies 0.31 eV higher, +5 lies 0.13 eV higher and +4 lies 0.15 eV higher. (+3/+2) lies 2.03 eV above the valence-band top and 2.79 eV below the conduction-band bottom. (+2/+1) lies 4.35 eV above the valence-band top and 0.47 eV below the conduction-band bottom. (+1/0) isn't settled: at a charge of 0, a further electron may well be held like the one before it, but this method can't show by how much. It isn't known whether the defect can turn negative.", "Counting from the valence-band top, the study from r²SCAN's energies, in HSE06's gap of 4.1 eV, has (+7/+5) at 0.36 eV; (+5/+4) at 0.62 eV; (+4/+3) at 1.08 eV; (+3/+2) at 2.43 eV; (+2/+1) at 2.99 eV; (+1/0) not settled. That puts (+7/+5) 3.70 eV, (+5/+4) 3.44 eV, (+4/+3) 2.98 eV, (+3/+2) 1.64 eV and (+2/+1) 1.07 eV below HSE06's conduction-band bottom. Not all of that study's levels are settled.", "At a charge of +3, with four unpaired electrons and 84% of the atoms' spin on one Co, it has 6 O at 1.88 to 2.11 Å. At a charge of +2, with three unpaired electrons and 92% of the atoms' spin on one Co, it has 6 O at 1.98 to 2.28 Å. At a charge of +1, with two unpaired electrons and 71% of the atoms' spin on one Co, it has 6 O at 1.97 to 2.22 Å. At a charge of +7, with eight unpaired electrons and 42% of the atoms' spin on one Co, it has 6 O at 1.92 to 2.02 Å.", "The defect's own relaxation in DD-RSH-CAM gained 2.10 eV at +7, 2.07 eV at +6, 1.80 eV at +5, 1.25 eV at +4, 1.29 eV at +3, 0.17 eV at +2 and 0.60 eV at +1.", "At a charge of +3 the defect can capture an electron from the conduction-band bottom, which frees 2.79 eV. The atoms then move, by 2.0 amu^½ Å in mass-weighted distance, and give 1.01 eV to phonons, so the emission peaks at 1.78 eV. Of that relaxation, 0.27 eV is the correction for the cell's size, mostly for the ions' polarisation beyond it. The motion and its forces are only those within the cell. By the forces that set off that motion, the phonons' mean energy is 77 meV, and so the Huang–Rhys factor is 13. That makes the band 0.66 eV wide at half its height in the cold, and 0.69 eV at 300 K. The two states' parabolas cross 0.78 eV up, which is the classical barrier to capture without light. Any error in DD-RSH-CAM's gap passes into these energies. Stiff modes rule the phonons' mean energy, so the Huang–Rhys factor is a lower bound. This isn't the light of a transition within Co's own d or f shells, which wasn't calculated. This hybrid's light, as it's calculated here, wasn't checked against measurement.", "Where Co has a partly filled d or f shell, its levels are less sure, since its starting structures and spins come from semilocal functionals, and a hybrid too can misplace such a shell. At a charge of +7 the correction for the cell's size is 1.3 eV. It takes the charge as a point, and hasn't been tested here at so high a charge, so what rests on that state is less sure than usual.", "The search can miss holes that are trapped on separate anions, and the hybrid was given a further start for them only where its notes say so, on one choice of atoms. So a state with several holes may lie lower than any here, by some tenths of an eV or more, which would move or add levels on the valence band's side.", "No charge more positive than +7 was calculated, though it may reach one, so a level may be missing, and the formation energy too high."]}, "run_times": ["HSE06 single point, with a search for lower states, in our DFT code, 2 runs (70 to 71 atoms): 199 to 511 s each on 8 vCPUs (Intel Xeon).", "HSE06 relaxation, with a search for lower states, in our DFT code, 15 runs (70 to 71 atoms): 240 to 8,306 s each on 8 vCPUs (AMD EPYC, Intel Xeon).", "HSE06 band edges of the host in our DFT code (14 atoms): 23 s on 16 vCPUs (AMD EPYC).", "HSE06 relaxation of the host's own cell in our DFT code (14 atoms): 71 s on 8 vCPUs (AMD EPYC).", "HSE06 band edges of the host in our DFT code (14 atoms): 105 s on 8 vCPUs (Intel Xeon).", "DD-RSH-CAM single point, with a search for lower states, in our DFT code, 2 runs (70 to 71 atoms): 468 to 2,496 s each on 8 vCPUs (AMD EPYC, Intel Xeon).", "DD-RSH-CAM relaxation, with a search for lower states, in our DFT code, 17 runs (70 to 71 atoms): 639 to 28,192 s each on 8 vCPUs (AMD EPYC, Intel Xeon).", "DD-RSH-CAM band edges of the host in our DFT code (14 atoms): 26 s on 16 vCPUs (AMD EPYC).", "DD-RSH-CAM relaxation of the host's own cell in our DFT code (14 atoms): 243 s on 8 vCPUs (Intel Xeon).", "DD-RSH-CAM band edges of the host in our DFT code (14 atoms): 176 s on 8 vCPUs (Intel Xeon).", "HSE06 single point of a reference in our DFT code (2 atoms): 372 s on 8 vCPUs (AMD EPYC).", "r²SCAN single point, with a search for lower states, in our DFT code, 7 runs (70 to 71 atoms): 58 to 245 s each on 8 vCPUs (AMD EPYC, Intel Xeon).", "r²SCAN single point of a reference in our DFT code (2 atoms): 17 s on 8 vCPUs (AMD EPYC).", "G₀W₀ of the host in our DFT code (14 atoms): 17 s on 16 vCPUs (AMD EPYC).", "G₀W₀ of a doped supercell in our DFT code (71 atoms): 48 s on 16 vCPUs (AMD EPYC)."]}